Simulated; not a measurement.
{"formula": "Bi4Te5S", "space_group": "Cm", "property": "electric field gradients and quadrupole couplings", "method": {"name": "r²SCAN+rVV10", "program": "dft", "known_error": "In our tests on 74 crystals, 83 quadrupole couplings of various elements lay typically 10% from the measured ones, and within 25% four times in five, though small ones can be far off."}, "notes": ["The gradients are for atoms at rest. Vzz is the tensor's principal value of largest size. A coupling is the size of eQVzz/h, for the isotope's tabulated quadrupole moment Q (Stone, IAEA, INDC(NDS)-0833, 2021, and for Bi arXiv:2503.19488). A site's number counts its element's sites in the structure's order. The gradients are calculated with harder PAW data than usual, which can change the gradients at elements other than Bi by about a tenth.", "Spin–orbit coupling is left out, which can move the gradients at and beside Bi and Te. In our tests it moved some heavy elements' by next to nothing, and Bi's in Bi₂Se₃ by over half.", "The remaining notes are on the crystal's structure and ground state.", "Without spin–orbit coupling, the gap in r²SCAN+rVV10 of a compound of Pb, Bi or Po can be far wider than the real one, as it is in PbTe and Bi₂Te₃.", "With spin–orbit coupling a gap in r²SCAN+rVV10 is usually too narrow, so it needn't be nearer the real one than the gap without."], "values": {"sites": {"Bi1": {"Vzz_1e21_V_per_m2": -16.8, "asymmetry": 0.03, "Vzz_axis": "towards a neighbouring Te", "isotope": "209Bi", "quadrupole_coupling_size_MHz": 171, "highest_NQR_line_MHz": 28.5}, "Bi2": {"Vzz_1e21_V_per_m2": 4.04, "asymmetry": 0.47, "Vzz_axis": "at 56° to its shortest bond (to Te)", "isotope": "209Bi", "quadrupole_coupling_size_MHz": 41.2, "highest_NQR_line_MHz": 6.75}, "Bi3": {"Vzz_1e21_V_per_m2": 15.6, "asymmetry": 0.43, "Vzz_axis": "towards a neighbouring S", "isotope": "209Bi", "quadrupole_coupling_size_MHz": 159, "highest_NQR_line_MHz": 26.1}, "Bi4": {"Vzz_1e21_V_per_m2": 4.56, "asymmetry": 0.36, "Vzz_axis": "along a", "isotope": "209Bi", "quadrupole_coupling_size_MHz": 46.5, "highest_NQR_line_MHz": 7.67}, "Te1": {"Vzz_1e21_V_per_m2": 12.8, "asymmetry": 0.01}, "Te2": {"Vzz_1e21_V_per_m2": -1.75, "asymmetry": 0.76}, "Te3": {"Vzz_1e21_V_per_m2": 12.3, "asymmetry": 0.19}, "Te4": {"Vzz_1e21_V_per_m2": -3.65, "asymmetry": 0.72}, "Te5": {"Vzz_1e21_V_per_m2": -5.57, "asymmetry": 0.56}, "S": {"Vzz_1e21_V_per_m2": -5.98, "asymmetry": 0.09, "isotope": "33S", "quadrupole_coupling_size_MHz": 10.0, "highest_NQR_line_MHz": 5.02}}}, "structure": {"cell": {"a": 20.866, "b": 4.335, "c": 7.49, "beta": 97.09}, "sites": [["Bi", "2a", 0, 0, 0], ["Bi", "2a", 0.2017, 0, 0.4103], ["Bi", "2a", 0.4974, 0, 0.5204], ["Bi", "2a", 0.6968, 0, 0.9108], ["Te", "2a", 0.0997, 0, 0.7068], ["Te", "2a", 0.2827, 0, 0.0997], ["Te", "2a", 0.5962, 0, 0.21], ["Te", "2a", 0.7838, 0, 0.6107], ["Te", "2a", 0.9161, 0, 0.3146], ["S", "2a", 0.4359, 0, 0.8204]], "relaxed_in": "r²SCAN+rVV10", "starting_structure": "a calculated one, made by putting other elements into a structure from the Materials Project or the Crystallography Open Database and relaxing it with the learned potential PET-OMat"}, "ground_state": {"method": "r²SCAN+rVV10", "program": "dft", "energy_above_hull_meV_per_atom": 28, "magnetic_order": "none"}, "notes_on_the_results": {"notes": ["By Löwdin's projections, Bi1's p orbital along the axis of Vzz holds 0.86 electrons, and the two across it 0.78 each on average; Bi3's p orbital along the axis of Vzz holds 0.78 electrons, and the two across it 0.87 each on average; Bi4's p orbital along the axis of Vzz holds 0.86 electrons, and the two across it 0.88 each on average. These counts move charge from anions to cations, so they compare only between sites with like neighbours, and to about 0.03 electron. In our tests an imbalance of under 0.2 electron followed the gradient poorly."]}, "run_times": {"this_property": ["r²SCAN+rVV10 single point with electric field gradients (10 atoms, 135 k-points, 800 eV cutoff): 35 s on 16 vCPUs (AMD EPYC).", "r²SCAN+rVV10 single point (10 atoms, 135 k-points): 17 s on 16 vCPUs (AMD EPYC).", "Together these used 14 vCPU-minutes."]}}